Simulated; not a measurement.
{"formula": "Si3P4", "space_group": "P-43m", "property": "point defect", "of": {"defect": "B on Si's site"}, "method": {"name": "HSE06 supercell at one k-point, with the atoms held where r²SCAN left them after a search in PBEsol, and corrected for its size", "program": "VASP 6.6.1, with our DFT code for the band gap and the permittivities, and pydefect 0.10.1 for the correction"}, "notes": ["Charges from +1 to −1 were calculated, in a supercell of 56 atoms whose images lie 10.2 Å apart. There, at one mean-value k-point, away from Γ, VASP relaxed eight defect structures with PBEsol, and then, with r²SCAN, the best at each charge that the defect held. A relaxation stops, often at its first step in the second functional, once it is predicted to gain under 4 meV more in the first or 8 meV in the second, and that gain is counted. One that runs out of steps may have up to 50 meV left. The size correction (after Kumagai and Oba) uses a static permittivity of 13.1.", "Only the nearest neighbours are listed, so longer bonds may be left out."], "structure": {"cell": {"a": 5.083}, "sites": [["Si", "3c", 0, 0.5, 0.5], ["P", "4e", 0.2274, 0.2274, 0.2274]], "relaxed_in": "r²SCAN", "starting_structure": "a calculated one from the Alexandria database"}, "values": {"host_band_gap_eV": 1.02, "stable_charges": [0, -1], "transition_levels": [{"charges": "0/-1", "above_valence_band_eV": 0.32, "below_conduction_band_eV": 0.7}]}, "ground_state": {"method": "r²SCAN", "program": "our DFT code", "energy_above_hull_meV_per_atom": 31, "magnetic_order": "none"}, "notes_on_the_results": {"notes": ["VASP then ran HSE06 on two of the defect's structures and on the perfect cell, with the atoms held. Those are the states that were stable in r²SCAN or might become so, and the hybrid hasn't tested any other charge. The valence-band top is the perfect cell's highest level, moved by r²SCAN's step from its k-point to the true top, and the gap of 1.0 eV is HSE06's by our DFT code.", "As the Fermi level rises through the gap, the defect's charge goes from 0 to −1. (0/−1) lies 0.32 eV above the valence-band top and 0.70 eV below the conduction-band bottom. No positive state was found to be stable in the gap.", "Counting from the valence-band top, the study from r²SCAN's energies, in the same gap, has (0/−1) at 0.14 eV. Not all of that study's levels are settled.", "At a charge of −1, it has 4 P at 2.05 Å, where Si had 4 P at 2.27 Å. At a charge of 0, with one unpaired electron and 46% of the atoms' spin on one P, it has 4 P at 2.04 Å, where Si had 4 P at 2.27 Å.", "The remaining notes are on the crystal's structure and ground state.", "At its size, the gap in r²SCAN is typically 20 to 40% too narrow, by our tests, and can be under half the real one."], "on_the_method": {"known_error": "Only two deep acceptors' levels were checked, which were 0.06 and 0.13 eV deeper than measured."}}, "run_times": {"this_property": ["Our DFT code, r²SCAN single point (7 atoms, 5×5×5 k-mesh): 3 s on 4 vCPUs (Intel Xeon 6975P-C).", "Our DFT code, HSE06 single point with band energies (7 atoms, 108 k-points, bands at 2 k-points): 15 s on 16 vCPUs (AMD EPYC).", "Our DFT code, r²SCAN single point with band energies (7 atoms, 128 k-points, bands at 4 k-points): 4 s on 4 vCPUs (AMD EPYC).", "Our DFT code, r²SCAN DFPT Γ-point phonons, permittivity and Born charges with their ground state (7 atoms, 500 k-points, 14×14×14 k-mesh for the density and further k-points of its own for the field's response): 45 s on 16 vCPUs (AMD EPYC).", "pydefect, finite-size charge corrections, 8 runs: 2 to 3 s each on 4 vCPUs, summing to 17 s.", "Its runs, timed or not, include those on the perfect crystal, and the semilocal search for the defect's structures."]}}